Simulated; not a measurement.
{"material": "amorphous Si₇₅Al₂₅ oxide", "family": "silicate glasses and oxynitrides", "design": {"base": "Si", "second": "Al", "second_percent": 25, "third": null, "third_percent": 0, "fourth": null, "fourth_percent": 0, "nitrogen": 0}, "nominal_atomic_percent": {"Al": 8.7, "O": 65.22, "Si": 26.09}, "method": "One cell of this glass, which learned potentials quenched from the melt and DFT then relaxed. One cell's values scatter about the glass's. Springs kept the hot anions from pairing. So fast a quench leaves more disorder than a real glass has, and the composition may really crystallise or unmix. VASP then calculated the cells in r²SCAN+rVV10 at one k-point, without spin. A cell counts as relaxed if no force is over 0.15 eV/Å. A learned potential proposes how the ions follow a strain or a field, and directions in which it slides are pinned. That can leave one cell's modulus a fifth too high. The moduli are Voigt's averages, an upper bound. Neighbours are counted within 1.32 times the cation's usual distance to its three nearest anions, and their means are over the cations. The mean bond length averages each kind of bond's median. The formation energy is from the elements' crystals and molecules, whose runs had their own cutoff and k-meshes, with no correction. The electrons' responses are plain r²SCAN's. The spectrum is of independent electrons on a finer mesh, with the empty bands raised by HSE06's shift. Tauc's line is fitted where α is 30,000 to 200,000 per cm, and no gap is given where it ends well below the cells' lowest transitions. The index is at 633 nm, from ε∞ in a finite field, with that spectrum's dispersion.", "check_against_measurements": {"summary": "Against measurements on dense films and bulk glasses of oxides and oxynitrides, this method's mean error, and its root-mean-square error in a change, were: density 1% low and 5% (45 cases); Young's modulus 18% low and 21% (29 cases); index 1% high and 3% (34 cases); dielectric constant κ 3% low and 37% (76 cases); Tauc gap 13% low and 23% (31 cases, and 1 with no value). Over amorphous materials of all sorts, they were 1% high and 2% for 50 bond lengths, and 1% high and 13% for 53 coordination numbers. No formation energy or thermal conductivity was compared.", "properties": {"density": {"bar": "met", "least_change_taken_as_resolved": "12%"}, "Young's modulus": {"bar": "missed, with an error in a change of 21% (23% among films), against a bar of 11% and 64% for predicting no change", "least_change_taken_as_resolved": "26%"}, "refractive index": {"bar": "missed, with an error in a change of 4.1% among films, against a bar of 3.5% and 19% for predicting no change", "least_change_taken_as_resolved": "7%"}, "dielectric constant κ": {"bar": "missed, with an error in a change of 37% (45% among films), against a bar of 15% and 90% for predicting no change", "least_change_taken_as_resolved": "45%"}, "Tauc gap": {"bar": "missed, with an error in a change of 23%, against a bar of 9% and 39% for predicting no change", "least_change_taken_as_resolved": "26%"}, "mean bond length": {"bar": "missed, with an error in a change of 2.7% among films, against a bar of 2% and 22% for predicting no change", "least_change_taken_as_resolved": "4%"}, "mean coordination number": {"bar": "missed, with an error in a change of 13% (15% among films), against a bar of 10% and 69% for predicting no change", "least_change_taken_as_resolved": "17%"}}}, "atoms_in_the_cell": {"Al": 8, "O": 64, "Si": 26}, "density_g_per_cm3": 2.234, "youngs_modulus_gpa": 65.148, "mean_coordination": 4.0, "mean_bond_length_angstrom": 1.645, "formation_energy_ev_per_atom": -2.959, "static_dielectric_constant": 4.211, "refractive_index": 1.477, "tauc_gap_ev": 6.521, "bulk_modulus_gpa": 40.057, "shear_modulus_gpa": 26.506, "electronic_dielectric_constant": 2.157, "hse06_gap_between_levels_at_gamma_ev": 6.005, "failures": [], "structure_from_the_learned_potential": {"cubic_cell_side_angstrom": 11.403, "positions_angstrom": {"Al": [[0.099, 5.817, 1.03], [7.27, 0.332, 8.901], [7.759, 9.834, 4.823], [5.604, 10.332, 2.939], [2.249, 9.3, 4.549], [2.772, 0.498, 3.815], [10.704, 5.237, 8.04], [11.213, 3.07, 10.958]], "O": [[11.092, 11.174, 6.939], [6.358, 4.438, 5.467], [4.007, 10.284, 9.785], [0.936, 5.103, 7.574], [3.527, 1.448, 9.964], [5.702, 5.673, 10.966], [6.457, 10.994, 4.466], [10.556, 1.174, 1.902], [0.716, 6.825, 11.191], [9.258, 3.061, 11.302], [9.866, 9.702, 8.648], [5.105, 8.685, 3.012], [1.834, 10.949, 5.194], [7.61, 8.628, 3.628], [0.64, 10.656, 1.298], [9.124, 5.127, 4.056], [3.063, 11.216, 0.67], [7.84, 1.115, 0.926], [6.739, 7.404, 1.298], [2.741, 7.887, 9.789], [1.193, 5.815, 4.947], [9.749, 4.985, 6.634], [2.935, 6.504, 6.836], [10.346, 7.112, 5.054], [1.409, 1.748, 6.361], [3.508, 8.76, 5.571], [2.585, 10.203, 3.0], [8.594, 0.414, 7.855], [4.519, 0.287, 3.354], [0.624, 9.314, 10.175], [10.103, 10.949, 11.051], [2.709, 3.995, 5.887], [3.738, 2.393, 7.608], [5.119, 3.558, 9.562], [8.448, 3.344, 2.341], [5.871, 1.228, 8.69], [6.03, 2.37, 3.691], [4.515, 8.372, 7.993], [0.981, 8.311, 4.091], [1.58, 1.545, 3.111], [0.375, 1.473, 11.005], [8.401, 2.779, 4.877], [7.403, 10.83, 10.343], [7.85, 6.614, 5.781], [7.673, 4.393, 9.627], [5.398, 0.6, 0.036], [6.693, 3.392, 0.365], [9.859, 6.54, 8.884], [11.383, 6.363, 2.633], [7.572, 7.255, 10.148], [6.155, 1.73, 5.946], [10.467, 3.994, 9.448], [2.259, 8.674, 0.81], [5.345, 6.878, 6.047], [0.356, 4.188, 0.664], [10.773, 3.101, 3.598], [8.867, 9.936, 6.094], [9.74, 8.375, 10.913], [6.267, 6.347, 3.644], [5.222, 8.219, 10.626], [10.989, 0.732, 4.559], [3.708, 1.551, 5.104], [9.41, 5.721, 11.252], [6.645, 10.352, 1.57]], "Si": [[11.381, 1.637, 3.247], [2.883, 2.452, 6.265], [1.543, 8.129, 10.839], [10.435, 9.629, 10.165], [1.908, 5.361, 6.326], [3.987, 0.147, 10.803], [9.6, 10.656, 7.35], [2.144, 10.139, 1.435], [6.309, 7.172, 11.162], [9.242, 3.575, 3.731], [6.8, 2.948, 5.046], [6.236, 4.252, 10.468], [6.428, 7.764, 2.862], [6.845, 11.353, 0.363], [0.275, 6.886, 4.128], [11.135, 0.376, 0.592], [4.585, 2.149, 8.941], [4.126, 8.678, 9.528], [9.165, 7.055, 10.223], [9.121, 4.39, 10.315], [0.593, 0.451, 5.804], [4.04, 7.649, 6.598], [5.402, 1.109, 4.568], [8.003, 2.686, 0.981], [9.295, 5.957, 5.454], [6.435, 6.052, 5.23]]}}, "structure_relaxed_by_dft": {"cubic_cell_side_angstrom": 11.356, "positions_angstrom": {"Al": [[11.341, 5.788, 0.986], [7.271, 0.356, 8.884], [7.726, 9.779, 4.817], [5.563, 10.247, 2.927], [2.254, 9.271, 4.523], [2.776, 0.509, 3.763], [10.673, 5.188, 8.013], [11.186, 3.031, 10.907]], "O": [[11.072, 11.146, 6.914], [6.35, 4.39, 5.492], [3.965, 10.25, 9.715], [0.94, 5.035, 7.519], [3.508, 1.464, 9.916], [5.668, 5.666, 10.924], [6.409, 10.911, 4.46], [10.506, 1.204, 1.891], [0.678, 6.773, 11.117], [9.223, 3.027, 11.255], [9.835, 9.655, 8.611], [5.07, 8.597, 3.0], [1.831, 10.921, 5.147], [7.575, 8.566, 3.638], [0.594, 10.58, 1.337], [9.044, 5.13, 4.058], [2.986, 11.168, 0.633], [7.796, 1.092, 0.945], [6.741, 7.357, 1.298], [2.738, 7.832, 9.748], [1.125, 5.743, 4.881], [9.702, 4.971, 6.615], [2.838, 6.549, 6.76], [10.286, 7.119, 5.04], [1.416, 1.78, 6.311], [3.535, 8.786, 5.546], [2.596, 10.156, 2.977], [8.61, 0.464, 7.863], [4.515, 0.287, 3.302], [0.63, 9.281, 10.141], [10.05, 10.925, 11.004], [2.751, 4.015, 5.826], [3.743, 2.387, 7.553], [5.096, 3.571, 9.506], [8.425, 3.34, 2.336], [5.868, 1.239, 8.674], [6.048, 2.35, 3.676], [4.513, 8.322, 7.957], [1.006, 8.257, 4.071], [1.586, 1.558, 3.065], [0.417, 1.442, 10.963], [8.407, 2.75, 4.875], [7.368, 10.768, 10.3], [7.793, 6.605, 5.802], [7.655, 4.402, 9.598], [5.353, 0.569, 0.059], [6.664, 3.372, 0.359], [9.847, 6.49, 8.876], [11.249, 6.375, 2.583], [7.553, 7.224, 10.107], [6.149, 1.682, 5.933], [10.44, 3.958, 9.413], [2.236, 8.607, 0.816], [5.274, 6.802, 6.013], [0.314, 4.157, 0.68], [10.755, 3.144, 3.587], [8.817, 9.925, 6.092], [9.701, 8.354, 10.895], [6.258, 6.269, 3.636], [5.213, 8.22, 10.594], [10.948, 0.764, 4.53], [3.708, 1.547, 5.058], [9.407, 5.701, 11.248], [6.621, 10.267, 1.574]], "Si": [[11.346, 1.677, 3.223], [2.897, 2.468, 6.21], [1.529, 8.069, 10.79], [10.394, 9.602, 10.131], [1.881, 5.343, 6.256], [3.946, 0.15, 10.747], [9.58, 10.638, 7.334], [2.11, 10.078, 1.428], [6.288, 7.155, 11.12], [9.212, 3.582, 3.727], [6.803, 2.908, 5.05], [6.211, 4.249, 10.426], [6.41, 7.69, 2.861], [6.807, 11.281, 0.372], [0.241, 6.859, 4.081], [11.089, 0.373, 0.603], [4.573, 2.158, 8.896], [4.11, 8.645, 9.486], [9.143, 7.033, 10.199], [9.101, 4.37, 10.287], [0.603, 0.474, 5.769], [4.009, 7.633, 6.557], [5.394, 1.088, 4.537], [7.97, 2.662, 0.988], [9.242, 5.961, 5.452], [6.401, 5.998, 5.23]]}}, "run_times": ["melt and quench on the learned potential PET-MAD-S 1.6, 6 runs (98 to 103 atoms): 2,923 to 7,748 s each on 4 vCPUs (AMD EPYC, Intel Xeon).", "r²SCAN+rVV10 relaxation in VASP, 6 runs (98 to 103 atoms): 267 to 566 s each on 16 vCPUs (AMD EPYC, Intel Xeon).", "r²SCAN response to a field in VASP, 4 runs (98 to 103 atoms): 607 to 1,367 s each on 16 vCPUs (AMD EPYC, Intel Xeon).", "r²SCAN+rVV10 force constants in VASP, 4 runs (98 to 103 atoms): 367 to 685 s each on 16 vCPUs (AMD EPYC, Intel Xeon).", "r²SCAN+rVV10 elastic constants in VASP, 6 runs (98 to 103 atoms): 720 to 967 s each on 16 vCPUs (AMD EPYC, Intel Xeon).", "HSE06 levels in VASP, 4 runs (98 to 103 atoms): 103 to 163 s each on 16 vCPUs (AMD EPYC, Intel Xeon).", "r²SCAN optical spectrum in VASP, 4 runs (98 to 103 atoms): 388 to 460 s each on 16 vCPUs (Intel Xeon).", "r²SCAN response to a field in VASP (again, by damped steps, as the Born charges had missed their sum rule), 3 runs (98 to 103 atoms): 892 to 2,773 s each on 16 vCPUs (AMD EPYC, Intel Xeon)."]}